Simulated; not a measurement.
{"series": "CoH(PF3)* → CoH* + PF3*, on the clean faces of conductors", "what_changes": "the face", "about": "These values are gathered from the members' own records, and the series may have further members that aren't given here. A pair of members is compared in the methods that have both. The methods disagree on it if two put it in opposite orders, each by more than any stated margin, and it's otherwise too close to tell if one is within that margin. Signs are counted likewise. A percentage is null where the mean size is within the margin. Agreement between methods doesn't show that they're right.", "quantities": [{"quantity": "the reaction's energy, in eV", "methods_and_checks": ["Plane-wave PAW DFT. rev-vdW-DF2 made the structures and vibrations, from starts that learned potentials proposed, and r²SCAN+rVV10, optB88-vdW and RPBE are single points on those structures. optB88-vdW is close kin to rev-vdW-DF2, so their agreement shows little, and RPBE has no dispersion, so it binds large fragments too weakly. A star marks what is adsorbed. Each fragment is alone in its cell on a clean face, where a film that grows is crowded and rough. Energies are electronic, with no zero-point energy unless they say so. Against 9 binding energies of H, O and small molecules on Ru, Rh and Ir, derived from measurements, the mean absolute error was 0.33 eV (29% of the mean size) in rev-vdW-DF2, 0.49 (43%) in r²SCAN+rVV10, 0.33 (29%) in optB88-vdW and 0.29 (25%) in RPBE. In rev-vdW-DF2, all of them were too strong. RPBE's error is mostly that of NH₃ and two alkanes, which it binds too weakly or not at all. In rev-vdW-DF2, 7 differences between them of over 0.2 eV (0.61 on average) were 25% off, and 100% had the right sign. So rev-vdW-DF2 missed our pass mark (0.2 eV and 25%, with differences under 50% off and 85% right in sign). Trends between faces are barely tested. No measured case had a halogen, a precursor or a large ligand, or was on Mo or a compound. In all 26 whole reactions that were checked against tabulated enthalpies (of metal halides, carbonyls and RuO₄), all four methods put the way from the gaseous precursor to the film too far uphill, by a mean 1.6 to 1.9 eV a molecule (47% to 57% of the mean size). Their spread doesn't show this error, and how it's shared among the steps is unknown."], "members": [{"member": "Co(0001)", "note": "CoH(PF3)* has a ligand that touches its Co only by another atom than the usual P, which is 3.32 Å away.", "r²SCAN+rVV10": 0.06, "optB88-vdW": 0.06}, {"member": "CoAl(110)", "note": "CoH(PF3)* has a ligand that touches its Co only by another atom than the usual P, which is 3.35 Å away. CoH(PF3)* has a moment, but r²SCAN+rVV10 would make the whole slab a magnet. So that method ran without spin, and its energy includes rev-vdW-DF2's change with spin, of -0.28 eV. CoH(PF3)* had the program's warning on its electronic state: unconfirmed state. CoH* has a moment, but r²SCAN+rVV10 would make the whole slab a magnet. So that method ran without spin, and its energy includes rev-vdW-DF2's change with spin, of -0.49 eV. CoH* has a moment in RPBE that differs from rev-vdW-DF2's by over 2 μB, so that energy may include the slab's own magnetism.", "rev-vdW-DF2": -0.41, "RPBE": -0.41}, {"member": "CoSi(100)", "note": "CoH* has a moment, but r²SCAN+rVV10 would make the whole slab a magnet. So that method ran without spin, and its energy includes rev-vdW-DF2's change with spin, of -0.10 eV.", "optB88-vdW": 0.03}, {"member": "CoSi₂(110)", "rev-vdW-DF2": -0.75, "r²SCAN+rVV10": -0.71, "optB88-vdW": -0.79, "RPBE": -0.79}, {"member": "CoSi₂(111)", "rev-vdW-DF2": 0.48, "r²SCAN+rVV10": 0.34, "optB88-vdW": 0.53, "RPBE": 0.62}]}, {"quantity": "the barrier, as the rise from the reactants to the highest of them, the top and the products, in eV", "methods_and_checks": ["Plane-wave PAW DFT. rev-vdW-DF2 made the structures and vibrations, from starts that learned potentials proposed, and r²SCAN+rVV10, optB88-vdW and RPBE are single points on those structures. optB88-vdW is close kin to rev-vdW-DF2, so their agreement shows little, and RPBE has no dispersion, so it binds large fragments too weakly. A star marks what is adsorbed. Each fragment is alone in its cell on a clean face, where a film that grows is crowded and rough. Energies are electronic, with no zero-point energy unless they say so. Against 15 barriers of small molecules on Ru, Rh, Ir and NiAl, derived from measurements (three are those of functionals that match molecular beams, one of them RPBE), the mean absolute error was 0.41 eV (46% of the mean size) in rev-vdW-DF2, 0.50 (55%) in r²SCAN+rVV10, 0.35 (39%) in optB88-vdW and 0.16 (18%) in RPBE. On average rev-vdW-DF2 put the 7 from the gas 0.56 eV (77%) too low, the 5 splittings on the surface 0.29 eV (31%) too low and the 3 recombinations 0.28 eV (22%) too high. In rev-vdW-DF2, 29 differences between them of over 0.2 eV (0.87 on average) were 58% off, and 86% had the right sign. So rev-vdW-DF2 missed our pass mark (0.2 eV and 25%, with differences under 50% off and 85% right in sign). RPBE met it. Trends between faces are barely tested. No measured case had a halogen, a precursor or a large ligand, or was on Mo or a silicide. In all 26 whole reactions that were checked against tabulated enthalpies (of metal halides, carbonyls and RuO₄), all four methods put the way from the gaseous precursor to the film too far uphill, by a mean 1.6 to 1.9 eV a molecule (47% to 57% of the mean size). Their spread doesn't show this error, and how it's shared among the steps is unknown."]}]}